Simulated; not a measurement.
{"formula": "Ni3Al", "space_group": "Pm-3m", "property": "sound speeds, the Debye temperature, and rough estimates of the thermal conductivity", "method": {"name": "Christoffel's equation for sound, starting from the crystal as relaxed in PBE+D3", "program": "dft", "run_in": "PBE+D3", "by_quantity": ["Debye temperature, longitudinal speed of sound, transverse speed of sound: PBE+D3, from the elastic constants"], "in_general": "The elastic constants, from strained cells in the ground state's own method, give the speeds and the Debye temperature. Cahill's model gives the conductivity of a glass, and Slack's formula a rough one for the crystal, with no scattering calculated and the anharmonicity guessed from Poisson's ratio. In our test on 51 measured crystals, with r²SCAN's elastic constants, Slack's was typically off by a factor of 2.6, either way. The ground state's own program gives the stresses. Our own scripts fit the elastic constants to them, and apply the published formulas."}, "values": {"longitudinal_sound_speed_of_a_polycrystal_in_km/s": 6.55, "shear_sound_speed_of_a_polycrystal_in_km/s": 3.56, "Debye_mean_of_the_sound_speeds_in_km/s": 3.9, "highest_sound_speed_in_any_direction_in_km/s": 7.19, "lowest_sound_speed_in_any_direction_in_km/s": 2.6, "acoustic_impedance_of_a_polycrystal_in_MRayl": 50.5, "Debye_temperature_from_the_elastic_constants_in_K": 523, "least_lattice_thermal_conductivity_at_300_K_by_Cahill's_model_in_W/(m_K)": 1.26, "lattice_thermal_conductivity_at_300_K_by_Slack's_formula_in_W/(m_K)": null}, "structure": {"cell": {"a": 3.524}, "sites": [["Ni", "3c", 0, 0.5, 0.5], ["Al", "1a", 0, 0, 0]], "relaxed_in": "PBE+D3", "starting_structure": "a calculated one from the Materials Project"}, "notes_on_the_results": {"notes": ["Sound, from the elastic constants by the DFT code's PBE+D3: in a polycrystal 6.55 km/s lengthwise and 3.56 in shear, from a bulk modulus of 200 GPa, a shear modulus of 97.8 GPa and a density of 7.71 g/cm³. Its acoustic impedance is 50.5 MRayl.", "The three waves' speeds in km/s are 5.92, 4.39 and 4.39 along a. Over all directions they range from 2.60 to 7.19.", "Debye temperature: 523 K, from a mean speed of 3.90 km/s, which is over the single crystal's directions and weights the slowest waves most.", "Cahill's model gives 1.26 W/(m K) at 300 K for the conductivity that its lattice would have as a glass, which is roughly the least that it could have.", "In PBE+D3 it is a metal, whose electrons carry and scatter heat, so Slack's estimate is left out."]}, "run_times": {"this_calculation": ["PBE+D3 relaxation in a fixed cell for the elastic constants, 3 runs (4 atoms, 21×21×21 k-mesh, spin-polarised, 1 step): 9 to 41 s each on 16 vCPUs (Intel Xeon), summing to 79 s."]}}